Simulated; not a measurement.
{"formula": "K3LuGe2O7", "space_group": "P6_3/mmc", "property": "spin–orbit splittings at the band edges", "method": {"name": "r²SCAN with spin–orbit coupling", "program": "dft", "known_error": "In our tests on 11 semiconductors with no atom heavier than tellurium, r²SCAN's split-off energies were typically 5% under the measured ones (in Carrier and Wei, arXiv:cond-mat/0403409), while its gaps are usually too narrow, and its spin splittings have had only one test against measurement (Sakano et al., arXiv:1205.3005)."}, "notes": ["The bands, and so the gap, were made self-consistent with spin–orbit coupling, with no atom moved.", "The crystal has an inversion, which with time reversal keeps every level twofold, so no band's spins are split.", "r²SCAN puts lutetium's filled 4f level too high, so it may form the valence top here or mix into it, where a real crystal's doesn't.", "The remaining notes are on the crystal's structure and ground state.", "The gap in r²SCAN is typically 20 to 30% too narrow, by our tests."], "values": {"r²SCAN_gap_without_the_coupling_eV": 3.81, "r²SCAN_gap_with_the_coupling_eV": 3.74, "valence_top_at": "Γ", "conduction_bottom_at": "Γ", "valence_spin_splitting_meV": 0, "valence_spin_splitting_coefficient_α_eV_Å": 0, "conduction_spin_splitting_meV": 0, "conduction_spin_splitting_coefficient_α_eV_Å": 0}, "structure": {"cell": {"a": 5.875, "c": 14.593}, "sites": [["K", "2b", 0, 0, 0.25], ["K", "4f", "1/3", "2/3", 0.5857], ["Lu", "2a", 0, 0, 0], ["Ge", "4f", "1/3", "2/3", 0.1289], ["O", "2c", "1/3", "2/3", 0.25], ["O", "12k", 0.1709, 0.3418, 0.0923]], "relaxed_in": "r²SCAN", "starting_structure": "a guess, made by putting other elements into another crystal's structure, and relaxing or resizing it with learned potentials"}, "ground_state": {"method": "r²SCAN", "program": "dft", "energy_above_hull_meV_per_atom": 0, "magnetic_order": "none"}, "notes_on_the_results": {"notes": ["Without the coupling, neither edge is a threefold level that lies clear of the other bands, so no split-off energy is given."]}, "run_times": {"this_property": ["r²SCAN+SOC single point with band energies (26 atoms, 32 k-points, with a search for the band edges over many further k-points): 42 s on 16 vCPUs (Intel Xeon)."]}}